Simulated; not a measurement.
{"formula": "BaMg2Zn2Sn2", "space_group": "R-3m", "property": "Bader charges", "method": {"name": "r²SCAN, with Bader's analysis of the density", "program": "our DFT code", "known_error": "In our tests on over 100 crystals, our DFT code's and VASP's mean charges of an element differed by 0.01 e in the median, and by about 0.3 e at most, in perchlorates, where our DFT code's match a calculation with all the electrons."}, "notes": ["A Bader charge is not an oxidation state: in a salt it's usually smaller, and in an alloy it also counts how the atoms share the space.", "Our own script averages the atoms' charges, and gives any maximum of the density on a bond between two like atoms of a non-metal or metalloid to those atoms.", "Electrons between the atoms, as in an electride, count as an atom's unless the density has a maximum there.", "The values leave out spin–orbit coupling."], "structure": {"cell": {"a": 4.701, "c": 27.41}, "sites": [["Ba", "3a", 0, 0, 0], ["Mg", "6c", 0, 0, 0.1399], ["Zn", "6c", 0, 0, 0.4523], ["Sn", "6c", 0, 0, 0.2491]], "relaxed_in": "r²SCAN", "starting_structure": "a calculated one from the Alexandria database"}, "values": {"mean_charges_e": {"Ba": 1.22, "Mg": 1.52, "Zn": -0.64, "Sn": -1.49}, "mean_basin_volumes_Å3": {"Ba": 31.0, "Mg": 6.9, "Zn": 23.1, "Sn": 41.9}}, "ground_state": {"method": "r²SCAN", "program": "our DFT code", "energy_above_hull_meV_per_atom": 91, "magnetic_order": "none"}, "run_times": {"this_property": ["Our DFT code, r²SCAN single point with Bader charges (7 atoms, 578 k-points): 19 s on 4 vCPUs (Intel Xeon)."]}}